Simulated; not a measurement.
{"formula": "Ba3Sr2Au4Zn2", "space_group": "P-3m1", "property": "plasma frequency and Fermi velocity", "method": {"name": "r²SCAN+rVV10", "program": "The DFT code and BoltzTraP2 26.3.1", "known_error": "In our tests on 28 metals, its plasma frequencies missed the measured ones by 13% in the median and were mostly too high, most of all in the magnets Fe and FeSn, at 1.7 and 2.6 times the measured."}, "notes": ["BoltzTraP2 interpolated the bands from 515 irreducible k-points. The sums over the Fermi surface are at 300 K, without spin–orbit coupling. The plasma frequency is Drude's, unscreened. All electrons are taken to have one mean free path λ, which isn't calculated. Correlations that make electrons heavier are left out."], "structure": {"cell": {"a": 4.589, "c": 19.632}, "sites": [["Ba", "1a", 0, 0, 0], ["Ba", "2c", 0, 0, 0.2289], ["Sr", "2d", "1/3", "2/3", 0.4125], ["Au", "2d", "1/3", "2/3", 0.1154], ["Au", "2d", "1/3", "2/3", 0.6699], ["Zn", "2d", "1/3", "2/3", 0.8851]], "relaxed_in": "r²SCAN+rVV10", "starting_structure": "a calculated one from the Alexandria database"}, "values": {"plasma_frequency_eV": 2.76, "rms_fermi_velocity_1e5_m_per_s": 3.97, "resistivity_times_mean_free_path_1e-16_ohm_m2": 29.5, "lowest_plasma_frequency_eV": 2.17, "highest_plasma_frequency_eV": 3.01, "resistivity_times_mean_free_path_along_best_axis_1e-16_ohm_m2": 26.6, "resistivity_times_mean_free_path_along_worst_axis_1e-16_ohm_m2": 37.7}, "ground_state": {"method": "r²SCAN+rVV10", "program": "dft", "energy_above_hull_meV_per_atom": 61, "magnetic_order": "none"}, "notes_on_the_results": {"notes": ["The plasma frequency is 3.01 eV in the ab plane and 2.17 along c, with a root mean square of 2.76. On their own k-mesh, these sums have 0.60 states per eV and atom at the Fermi level.", "The resistivity times λ is 26.6 × 10⁻¹⁶ Ω m² in the ab plane and 37.7 along c, with a harmonic mean of 29.5."]}, "run_times": {"this_property": ["r²SCAN+rVV10 single point with band energies, 7 runs (11 atoms, 162 k-points): from 8 s (bands at 88 k-points) to 45 s (bands at 320 k-points) on 16 vCPUs, summing to 2.9 min.", "BoltzTraP2, band interpolation and Boltzmann transport, 4 runs (11 atoms): from 4 s (7 bands, 36 irreducible k-points) to 6 s (8 bands, 181 irreducible k-points) on 4 vCPUs (AMD EPYC), summing to 19 s.", "Together these used 48 vCPU-minutes."]}}